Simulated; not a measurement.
{"formula": "Ca5NbN5", "space_group": "Pbcm", "property": "electric field gradients and quadrupole couplings", "method": {"name": "r²SCAN", "program": "dft", "known_error": "In our tests on 74 crystals, 83 quadrupole couplings of various elements lay typically 10% from the measured ones, and within 25% four times in five, though small ones can be far off."}, "notes": ["The gradients are for atoms at rest. Vzz is the tensor's principal value of largest size. A coupling is the size of eQVzz/h, for the isotope's tabulated quadrupole moment Q (Stone, IAEA, INDC(NDS)-0833, 2021). A site's number counts its element's sites in the structure's order.", "The remaining notes are on the crystal's structure and ground state.", "The gap in r²SCAN is typically 20 to 30% too narrow, by our tests."], "caution": "Some of these results are doubtful; see the notes after them.", "values": {"sites": {"Ca1": {"Vzz_1e21_V_per_m2": 6.61, "asymmetry": 0.64, "isotope": "43Ca", "quadrupole_coupling_size_MHz": 6.52, "highest_NQR_line_MHz": 1.34}, "Ca2": {"Vzz_1e21_V_per_m2": -2.74, "asymmetry": 0.91, "isotope": "43Ca", "quadrupole_coupling_size_MHz": 2.7, "highest_NQR_line_MHz": 0.527}, "Ca3": {"Vzz_1e21_V_per_m2": 3.91, "asymmetry": 0.62, "isotope": "43Ca", "quadrupole_coupling_size_MHz": 3.86, "highest_NQR_line_MHz": 0.794}, "Ca4": {"Vzz_1e21_V_per_m2": 3.77, "asymmetry": 0.5, "isotope": "43Ca", "quadrupole_coupling_size_MHz": 3.71, "highest_NQR_line_MHz": 0.776}, "Nb": {"Vzz_1e21_V_per_m2": -7.1, "asymmetry": 0.2, "Vzz_axis": "towards a neighbouring N", "isotope": "93Nb", "quadrupole_coupling_size_MHz": 55.0, "highest_NQR_line_MHz": 9.13}, "N1": {"Vzz_1e21_V_per_m2": -3.95, "asymmetry": 0.23, "isotope": "14N", "quadrupole_coupling_size_MHz": 1.95, "highest_NQR_line_MHz": 1.57}, "N2": {"Vzz_1e21_V_per_m2": -1.39, "asymmetry": 0.99, "isotope": "14N", "quadrupole_coupling_size_MHz": 0.686, "highest_NQR_line_MHz": 0.684}, "N3": {"Vzz_1e21_V_per_m2": -1.38, "asymmetry": 0.18, "isotope": "14N", "quadrupole_coupling_size_MHz": 0.682, "highest_NQR_line_MHz": 0.542}, "N4": {"Vzz_1e21_V_per_m2": -1.58, "asymmetry": 0.25, "isotope": "14N", "quadrupole_coupling_size_MHz": 0.783, "highest_NQR_line_MHz": 0.636}}}, "structure": {"cell": {"a": 6.134, "b": 16.93, "c": 6.881}, "sites": [["Ca", "4c", 0.0284, 0.25, 0], ["Ca", "4d", 0.1757, 0.081, 0.25], ["Ca", "4d", 0.4964, 0.2356, 0.25], ["Ca", "8e", 0.3113, 0.58, 0.0057], ["Nb", "4d", 0.2586, 0.4068, 0.25], ["N", "4d", 0.0417, 0.9431, 0.25], ["N", "4d", 0.1521, 0.6761, 0.25], ["N", "4d", 0.4629, 0.4935, 0.25], ["N", "8e", 0.3419, 0.157, 0.5218]], "relaxed_in": "r²SCAN", "starting_structure": "a guess, made by putting other elements into another crystal's structure, and relaxing or resizing it with learned potentials"}, "ground_state": {"method": "r²SCAN", "program": "dft", "energy_above_hull_meV_per_atom": 0, "magnetic_order": "none"}, "notes_on_the_results": {"notes": ["By Löwdin's projections, Nb's d orbitals hold 3.67 electrons, and dxy + dx²−y² − (dxz + dyz)/2 − dz² is −0.06, with z along the axis of Vzz. These counts move charge from anions to cations, so they compare only between sites with like neighbours, and to about 0.03 electron. A positive imbalance makes Vzz more positive, but uneven p orbitals, which aren't counted, often outweigh it.", "Where the asymmetry is near 1, Vzz's sign and axis say little."]}, "run_times": {"this_property": ["r²SCAN single point with electric field gradients (44 atoms, 60 k-points): 23 s on 16 vCPUs (AMD EPYC).", "r²SCAN single point (44 atoms, 60 k-points): 23 s on 16 vCPUs (AMD EPYC).", "Together these used 12 vCPU-minutes."]}}